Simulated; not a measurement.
{"material": "NbCo₂ on 4H-SiC(000-1)", "family": "contacts to silicon carbide", "design": {"semiconductor": "4H-SiC", "face": "(000-1)", "contact": "NbCo2"}, "method": "Our DFT code. The contact is strained by up to 7% to fit the semiconductor's face, in up to eight orientations. For each, the learned potential PET-MAD searches where the two crystals end and how their outer atoms lie. Cells are ranked by its interface energy plus its energy for straining 1 nm of the contact. The lowest four, of those within 0.4 J/m² of the lowest, are relaxed in r²SCAN with PAW at 480 eV. Each alternates semiconductor and contact, with no vacuum and two interfaces, which are searched separately. Unless the face is polar, its barrier is the mean of the two. The electrostatic potential in the semiconductor's middle places the bulk's HSE06 band edges against r²SCAN's Fermi level, and the result is the mean over the cells. A cell's k-mesh is shifted to leave out the zone's centre and its other high-symmetry points, so that r²SCAN's narrow gap holds the Fermi level back less. VASP supplied the edges' small steps from the k-mesh to the true extrema, and the valence edge's rise by spin–orbit coupling.", "check_against_measurements": {"summary": "This method failed its comparison with measurements on such contacts. Against 8 published barriers of cleanly laid or reacted contacts on bare 6H-SiC, it was 0.39 eV off (root mean square), and 0.18 eV too high on average. Seven more, on oxygen-covered 3C-SiC, were 0.71 eV too low. Over all 15, the difference between two contacts was 0.51 eV off, which is worse than the 0.41 eV of predicting none, and had the right sign in only 12 of 23 pairs that differ by 0.2 eV or more. Most compounds, and interface energies, are unchecked. The calculated gaps are 0.11 to 0.14 eV under the measured ones in Hara's thesis (Kyoto University). So these values are this method's, and aren't known to be a real contact's.", "properties": {}}, "no_result": "2 of its 2 cells gave no result, as their electrons didn't reach self-consistency, their distances or energies were impossible, or their runs were lost.", "run_times": ["structure search with the learned potential PET-MAD, 2 runs (190 to 247 atoms): 789 to 1,580 s each on 16 vCPUs (AMD EPYC)."]}